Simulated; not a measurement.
{"material": "Pm-3m TbZn(110) on Pm-3n Nb₃Pt(110)", "family": "joints between two conductors", "design": {"substrate": "Nb3Pt", "film": "TbZn", "fit": 1}, "method": "One abrupt interface between two stoichiometric slabs in vacuum, at 0 K, with the film strained to the substrate. Indices are on the axes of each space group's standard setting. Each crystal was relaxed beforehand in r²SCAN+rVV10 in VASP. The learned potential PET-MAD ranked its faces and endings, and with D3 chose the arrangement, and but for magnetic metals and some other magnets set the film's thinning and inner displacements and each slab's far face, which DFT holds as they are. r²SCAN+rVV10 in our DFT code (PAW, 480 eV, dipole correction) relaxed up to 6 Å on each side of the interface, and the same atoms of each slab alone, for up to three pairs of endings. The values are those of the pair with the highest work of separation less the cost of its two cuts, which is the potential's less what the bare slabs gain in DFT.", "check_against_measurements": {"summary": "The works were compared with published values for 30 pairs. The 6 pairs of solid elements, whose values rest on estimated surface energies, were 0.27 J/m² off (root mean square), but the 24 of a metal on a carbide, nitride or boride, mostly measured as liquid drops and then raised by 28% (the median by which the solid metals' calculated surface energies exceed their liquids' measured surface tensions), were 1.3 J/m² too high on average, and their differences hardly beat predicting none (1.15 against 1.26 J/m²). The work functions of 41 faces, nearly all of elements, were 0.31 eV off, and 0.11 eV too low on average. Works between other compounds, and the distance, are unchecked. About a fifth of the library was added after this comparison: most of its magnets, ordered alloys and semimetals, every crystal of over 24 atoms, and those with Pr, Nd or a noble gas.", "properties": {"work of separation": {"bar": "missed, with an error in a change of 1.18 J/m², against a bar of 0.45 and 1.44 for predicting no change", "least_change_taken_as_resolved": "1.45 J/m²"}, "contact potential": {"bar": "missed, with an error in a change of 0.41 eV, against a bar of 0.30 and 0.82 for predicting no change", "least_change_taken_as_resolved": "0.45 eV"}}}, "known_limit": "Where our DFT code holds a lanthanide's 4f shell in the core, it uses pslibrary's PAW files with an added f projector. That projector was set by agreement with VASP, so a repeat in VASP isn't wholly independent.", "warnings": ["The 4f electrons of Tb are held in the core, as for a trivalent atom, by pslibrary's PAW files with an added f projector that was set by agreement with VASP.", "Nothing tests how far the two crystals would react in time, or whether this interface could be grown. Other faces, endings or oxygen contents can give very different values."], "caution": "Some of these results are doubtful; see the notes after them.", "substrate": {"formula": "Nb3Pt", "space_group": "Pm-3n", "lattice_lengths_A": [5.159, 5.159, 5.159], "face": "(110)", "cells_in_the_ending": 1, "outer_planes_before_relaxing": "Pt₂, Nb₂ at 0.9 Å, Nb₂ at 1.8 Å, Nb₂ at 2.7 Å", "on_the_relaxed_bare_face": "each element's outermost atom lies at a depth of 0.0 Å for Pt and 0.5 Å for Nb", "bare_work_function_eV": 4.85}, "film": {"formula": "TbZn", "space_group": "Pm-3m", "lattice_lengths_A": [3.546, 3.546, 3.546], "face": "(110)", "cells_in_the_ending": 1, "outer_planes_before_relaxing": "TbZn, TbZn at 2.5 Å", "on_the_relaxed_bare_face": "each element's outermost atom lies at a depth of 0.0 Å for Zn and 0.0 Å for Tb", "note": "The lattice lengths are the unstrained crystal's, and the bare levels the strained film's.", "bare_work_function_eV": 3.64}, "fit": "2 cells of TbZn(110) on 1 of Nb₃Pt(110), with [1-10] along [001], in 37.6 Å² and 52 atoms; the film is strained by +2.9% and +2.9% in the plane and −2.0% along its normal", "values": {"work_of_separation_J_per_m2": 3.68, "shortest_distance_across_A": 2.5, "contact_potential_eV": -1.21}, "standard_errors": {}, "definitions": {"work_of_separation_J_per_m2": "The energy to part the interface into two relaxed slabs, with the film still strained.", "shortest_distance_across_A": "The shortest distance between an atom of the substrate and one of the film.", "contact_potential_eV": "The film's work function less the substrate's, on the bare faces that join."}, "search": ["the learned potential PET-MAD, with D3's dispersion, relaxed 30 placings of 3 pairs of endings, and has a work of separation of 3.88 J/m² for this one", "Nb₃Pt ends, before relaxing and in one cell of its face, in Pt₂, Nb₂ at 0.9 Å, Nb₂ at 1.8 Å, Nb₂ at 2.7 Å", "TbZn ends, before relaxing and in one cell of its face, in TbZn, TbZn at 2.5 Å", "the potential has no spin, and was given Y in place of Tb"], "other_endings": ["in the same DFT with Nb₃Pt ending in Nb₂, Nb₂ at 0.9 Å, Pt₂ at 1.8 Å, Nb₂ at 2.7 Å, which ranks 0.23 J/m² behind: contact potential −0.46 eV and work of separation 3.42 J/m², with a bare work function of 4.10 eV for Nb₃Pt and Zn–Nb nearest across (its joined cell's furthest atom, of Zn, moved 1.04 Å)", "in the same DFT with Nb₃Pt ending in Nb₂, Pt₂ at 0.9 Å, Nb₂ at 1.8 Å, Nb₂ at 2.7 Å, which ranks 0.42 J/m² behind: contact potential −0.16 eV and work of separation 3.21 J/m², with a bare work function of 3.80 eV for Nb₃Pt and Zn–Nb nearest across (its joined cell's furthest atom, of Zn, moved 1.57 Å; less sure, for a rearranged joined cell)"], "bonding": "shortest distance across 2.50 Å (Zn–Pt, the film's atom first); contacts within 1.17 times their covalent radii and 0.7 Å of both atoms' shortest: Zn–Pt 10.6 per nm² at 2.50–2.85 Å, Tb–Pt 8.0 per nm² at 2.70–3.01 Å, Zn–Nb 13.3 per nm² at 2.78–3.12 Å, Tb–Nb 10.6 per nm² at 3.01–3.54 Å", "structure": {"cell_A": [[5.159, 0.0, 0.0], [0.0, 7.296, 0.0], [0.0, 0.0, 38.4]], "symbols": "Nb Nb Nb Nb Nb Nb Pt Pt Nb Nb Nb Nb Nb Nb Pt Pt Nb Nb Nb Nb Nb Nb Pt Pt Nb Nb Nb Nb Nb Nb Pt Pt Tb Zn Tb Zn Tb Zn Tb Zn Tb Zn Tb Zn Tb Zn Tb Zn Tb Zn Tb Zn", "substrate_atoms": 32, "positions_from_the_learned_potential_A": [[2.58, 6.55, 6.85], [5.16, 4.4, 6.85], [1.29, 1.82, 7.72], [3.87, 1.82, 7.71], [2.58, 4.57, 8.36], [5.16, 6.37, 8.36], [5.16, 3.7, 9.52], [2.58, 7.24, 9.52], [2.57, 2.75, 10.28], [5.16, 0.9, 10.28], [1.29, 5.47, 11.24], [3.87, 5.47, 11.24], [2.58, 0.91, 12.14], [0.0, 2.74, 12.14], [0.0, 0.0, 13.06], [2.58, 3.65, 13.06], [2.58, 6.38, 13.97], [0.0, 4.56, 13.97], [1.29, 1.82, 14.88], [3.87, 1.82, 14.88], [2.58, 4.55, 15.81], [0.01, 6.4, 15.8], [5.15, 3.69, 16.67], [2.57, 7.27, 16.7], [2.57, 2.71, 17.59], [5.16, 0.98, 17.55], [1.31, 5.39, 18.56], [3.88, 5.49, 18.54], [2.57, 0.89, 19.4], [5.14, 2.78, 19.37], [0.1, 0.01, 20.15], [2.65, 3.62, 20.32], [4.38, 0.62, 31.55], [1.8, 2.45, 31.53], [1.8, 0.63, 29.13], [4.38, 2.45, 29.17], [4.38, 0.62, 26.69], [1.8, 2.45, 26.69], [1.71, 0.28, 24.23], [4.86, 2.61, 24.46], [3.99, 1.13, 22.25], [1.33, 2.08, 21.79], [4.38, 4.27, 31.55], [1.8, 6.1, 31.53], [1.8, 4.28, 29.13], [4.38, 6.1, 29.17], [4.38, 4.27, 26.69], [1.8, 6.1, 26.69], [2.17, 4.02, 23.94], [4.4, 6.03, 24.34], [4.93, 4.8, 21.65], [2.35, 6.11, 21.2]], "relaxed_positions_A": [[2.58, 6.55, 6.85], [5.16, 4.4, 6.85], [1.29, 1.82, 7.72], [3.87, 1.82, 7.71], [2.58, 4.57, 8.36], [5.16, 6.37, 8.36], [5.16, 3.7, 9.52], [2.58, 7.24, 9.52], [2.57, 2.75, 10.28], [5.16, 0.9, 10.28], [1.29, 5.47, 11.24], [3.87, 5.47, 11.24], [2.58, 0.91, 12.14], [0.0, 2.74, 12.14], [0.0, 0.0, 13.06], [2.58, 3.65, 13.06], [2.58, 6.38, 13.97], [0.0, 4.56, 13.97], [1.29, 1.82, 14.88], [3.87, 1.82, 14.88], [2.58, 4.57, 15.83], [-0.0, 6.38, 15.82], [5.14, 3.66, 16.68], [2.57, 7.29, 16.72], [2.57, 2.72, 17.61], [5.17, 0.96, 17.58], [1.32, 5.37, 18.56], [3.89, 5.49, 18.58], [2.59, 0.88, 19.41], [5.12, 2.78, 19.39], [0.14, 0.03, 20.17], [2.61, 3.59, 20.35], [4.45, 0.59, 31.59], [1.87, 2.42, 31.57], [1.87, 0.6, 29.17], [4.45, 2.42, 29.21], [4.45, 0.6, 26.72], [1.87, 2.42, 26.72], [1.78, 0.22, 24.24], [4.88, 2.54, 24.45], [3.92, 1.08, 22.25], [1.28, 2.07, 21.82], [4.45, 4.24, 31.59], [1.87, 6.07, 31.57], [1.87, 4.25, 29.17], [4.45, 6.07, 29.21], [4.45, 4.24, 26.72], [1.87, 6.07, 26.72], [2.16, 3.97, 23.94], [4.43, 6.01, 24.37], [4.89, 4.74, 21.66], [2.31, 6.07, 21.22]], "largest_force_eV_per_A": 0.028}, "notes_on_the_results": {"warnings": ["In the joined cell, through much of the slab of TbZn, some distances between neighbours have changed by about 0.4 Å beyond any strain, so it may no longer have the structure that is named."]}, "run_times": ["structure search with the learned potential PET-MAD and D3 (52 atoms): 143 s on 16 vCPUs (Intel Xeon).", "r²SCAN+rVV10 relaxation of a slab in our DFT code, 7 runs (20 to 52 atoms): 16 to 165 s each on 16 vCPUs (AMD EPYC, Intel Xeon).", "r²SCAN+rVV10 single point of a slab in our DFT code, 7 runs (20 to 52 atoms): 30 to 133 s each on 16 vCPUs (AMD EPYC, Intel Xeon)."]}